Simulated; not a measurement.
{"material": "amorphous C₅₄H₂₆Si₂₀ at 1.998 g/cm³", "nominal_atomic_percent": {"C": 54.0, "H": 26.0, "Si": 20.0}, "how_its_cells_were_made": "Learned potentials (NEPs) cooled 6 melts of about 123 atoms (starting temperature 3700 to 4000 K) at 8 to 35 K/ps, at the stated density. Of several coolings of each, the amorphous one of lowest energy was annealed by the learned potential PET-MAD. The amorphous ones were 5 from NEP89 and 1 from the NEP fitted to PBEsol. VASP, in r²SCAN+rVV10 without spin, then relaxed each glass's atoms at 0 K. Springs hindered gas molecules from forming while it was hot. The density is an input. So fast a quench leaves far more dangling bonds than a real film has, and the composition may really crystallise or unmix.", "cells": 6, "density": {"method": "It's an input.", "g_per_cm3": 2.0}, "pressure": {"method": "The static pressure at that density, in r²SCAN+rVV10 by our DFT code.", "known_error": "It was within 1.5 GPa of VASP's in 19 films. It depends on the quench, and isn't a prediction of a deposited film's stress.", "gpa": 0.1}, "thermal_conductivity": {"method": "Calculated by the harmonic theory of Allen and Feldman, in r²SCAN+rVV10 without spin, by our plane-wave PAW DFT code. That relaxed each cell's atoms again at its volume, to 0.003 eV/Å, and found its force constants by perturbation theory, at 500 eV and the k-point (¼, ¼, ¼). They were interpolated to 4×4×4 wavevectors. The long-ranged forces of the Born charges are left out in every cell, where the filled and empty levels at that k-point, which may be a defect's, lie within 0.5 eV, and the levels there are smeared by 0.05 eV. A mode's diffusivity sums its couplings to the others by the heat flux, and we gave that sum's delta function a Gaussian's standard deviation of 2 meV, which is four spacings of the lower half of the modes. The modes have Bose–Einstein statistics, and the structure is frozen at every temperature. Anharmonicity, the long free paths of sound waves, any electrons' heat and a film's interfaces are left out.", "known_error": "It failed its check, and can read far too low. For 17 films of silicon nitride, silicon and carbon at room temperature, it gave a median 0.7 of the measured value, and 0.4 to 1.0 for eight in ten. It told them apart no better than one constant does. Hydrogenated silicon came out at a third of the measured value, and a bulk diamond-like carbon at under a tenth. Three carbon films read 0.8 to 1.5 at room temperature, and 0.4 to 0.9 at 100 K.", "numerical_tests": "In tests on ten networks' cells, more k-points moved the value at 300 K by 1% or less, and the Born charges' forces by up to 3%. Twice the atoms raised silicon's by 11%. VASP's force constants, with our own sum, agreed within about 1% in one cell.", "cautions": ["Some of these results are doubtful; see the notes after them."], "at_300_k_w_per_m_k": 0.762, "its_standard_error_over_the_cells": 0.03, "by_cell_at_300_k_w_per_m_k": {"1": 0.747, "2": 0.804, "3": 0.738, "4": 0.794, "5": 0.862, "6": 0.624}, "thermal_diffusivity_at_300_k_mm2_per_s": 0.438, "by_temperature_w_per_m_k": {"100 K": 0.33, "150 K": 0.493, "200 K": 0.613, "250 K": 0.699, "300 K": 0.762, "400 K": 0.844, "500 K": 0.892, "600 K": 0.923}, "notes_on_the_results": {"cautions": ["In cells 4 and 5, halving or doubling the Gaussian changes the value at 100 K by 10 to 12%."]}}, "minimum_thermal_conductivity": {"method": "Cahill and Pohl's formula, for comparison, with the speeds of sound from Voigt's averages of VASP's r²SCAN+rVV10 elastic constants. For those a learned potential proposed how the ions follow a strain.", "known_error": "For 17 films, the value at 300 K was a median 0.75 of the measured one, and 0.55 to 1.5 for eight in ten. It told them apart no better than one constant does.", "longitudinal_and_transverse_speeds_km_per_s": [8.24, 4.83], "at_300_k_w_per_m_k": 1.5, "at_high_temperature_w_per_m_k": 2.1}, "thermodynamics": {"method": "Our harmonic sums over the same r²SCAN+rVV10 modes of our DFT code, at constant volume.", "known_error": "They weren't checked against measurements. They leave out anharmonicity, expansion, the glass transition and the configurational entropy.", "heat_capacity_j_per_g_k": {"100 K": 0.225, "150 K": 0.401, "200 K": 0.571, "250 K": 0.728, "300 K": 0.869, "400 K": 1.1, "500 K": 1.28, "600 K": 1.41}, "vibrational_entropy_at_300_k_j_per_k_and_mole_of_atoms": 8.29, "zero_point_energy_mev_per_atom": 171.0}, "vibrations": {"method": "Our sums over the same harmonic r²SCAN+rVV10 modes and Allen–Feldman diffusivities of our DFT code, with the cells pooled. A participation ratio is 1 where all atoms share a mode's energy equally.", "known_error": "They weren't checked against measurements. In four cells of various glasses, VASP's wavenumbers agreed within about 5 cm⁻¹ (root mean square). So small a cell describes the lowest band poorly, and overstates a localised mode's participation ratio.", "columns": ["per cent of the modes", "their mean diffusivity in mm²/s", "per cent of the conductivity at 300 K", "their mean participation ratio at Γ"], "by_wavenumber_per_cm": {"0 to 200": [8.0, 0.882, 36.1, 0.29], "200 to 400": [16.8, 0.535, 40.3, 0.32], "400 to 600": [14.9, 0.316, 16.1, 0.31], "600 to 800": [15.0, 0.162, 5.6, 0.23], "800 to 1000": [12.1, 0.082, 1.4, 0.12], "1000 to 1200": [9.1, 0.051, 0.4, 0.1], "1200 to 1400": [8.6, 0.033, 0.1, 0.08], "1400 to 1600": [6.1, 0.019, 0.0, 0.06], "1600 to 1800": [0.7, 0.004, 0.0, 0.04], "2000 to 2200": [0.5, 0.0, 0.0, 0.01], "2200 to 2400": [0.3, 0.0, 0.0, 0.01], "2800 to 3000": [2.4, 0.001, 0.0, 0.01], "3000 to 3200": [4.9, 0.001, 0.0, 0.01], "3200 to 3400": [0.5, 0.001, 0.0, 0.01]}}, "run_times": ["r²SCAN+rVV10 relaxation, perturbation theory and Allen–Feldman sums in our DFT code, 6 runs (122 to 124 atoms): 540 to 675 s each on 16 vCPUs (AMD EPYC)."]}